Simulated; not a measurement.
{"formula": "Ca3SnTe4", "space_group": "P4/mmm", "property": "effective masses", "method": {"name": "r²SCAN+rVV10 without spin–orbit coupling or phonons, as the bare bands' conductivity masses, averaged over each edge's carriers at 300 K", "program": "The DFT code and BoltzTraP2 26.3.1", "known_error": "In our tests against HSE06 with spin–orbit coupling, r²SCAN's mean masses were 8% off for the electrons of 12 semiconductors and 13% off for the holes of nine, which were mostly too light."}, "notes": ["A carrier's mass is the harmonic mean over directions.", "The distance to the next band is the least at one k-point, among the states within 0.1 eV of the edge.", "Spin–orbit coupling on its heavy atoms can change the masses markedly.", "Values are capped at 50 mₑ. A heavier mass is only rough, and the interpolation's noise can make it far too light.", "The remaining notes are on the crystal's structure and ground state.", "Without spin–orbit coupling, a narrow gap in r²SCAN+rVV10 of a compound of Sb, Te, Hg or Tl can be too wide as well as too narrow.", "With spin–orbit coupling a gap in r²SCAN+rVV10 is usually too narrow, so it needn't be nearer the real one than the gap without."], "values": {"electron_mass_mₑ": 0.18, "electron_masses_by_direction_mₑ": {"in the ab plane": 0.12, "along c": 2.7}, "electron_density_of_states_mass_mₑ": 0.49, "effective_density_of_conduction_states_at_300_K_per_cm3": 8.6e+18, "conduction_bottom_at": "X", "distance_to_the_next_conduction_band_eV": 0.09, "hole_mass_mₑ": 0.11, "hole_masses_by_direction_mₑ": {"in the ab plane": 0.076, "along c": "over 50"}, "hole_density_of_states_mass_mₑ": 0.57, "effective_density_of_valence_states_at_300_K_per_cm3": 1.1e+19, "valence_top_at": "X", "distance_to_the_next_valence_band_eV": 1.49}, "structure": {"cell": {"a": 4.486, "c": 12.738}, "sites": [["Ca", "1a", 0, 0, 0], ["Ca", "2h", 0.5, 0.5, 0.2498], ["Sn", "1b", 0, 0, 0.5], ["Te", "1c", 0.5, 0.5, 0], ["Te", "1d", 0.5, 0.5, 0.5], ["Te", "2g", 0, 0, 0.2499]], "relaxed_in": "r²SCAN+rVV10", "starting_structure": "a calculated one, made by putting other elements into a structure from the Materials Project or the Crystallography Open Database and relaxing it with the learned potential PET-OMat"}, "ground_state": {"method": "r²SCAN+rVV10", "program": "dft", "energy_above_hull_meV_per_atom": 12, "magnetic_order": "none"}, "notes_on_the_results": {"notes": ["Holes, whose edge lies at X: 0.076 mₑ in the ab plane and 85 along c, with a harmonic mean of 0.11. Their density-of-states mass, with all bands and valleys, is 0.57 mₑ. At the edge's own wavevector, the next band lies 1.57 eV lower. Among the states within 0.1 eV of the edge, that vertical distance falls to about 1.49 eV."]}, "run_times": {"this_property": ["r²SCAN+rVV10 single point with band energies (8 atoms, 100 k-points, bands at 30 k-points): 12 s on 4 vCPUs (AMD EPYC).", "r²SCAN+rVV10 single point with band energies, 5 runs (8 atoms, 100 k-points): from 11 s (bands at 254 k-points) to 14 s (bands at 320 k-points) on 16 vCPUs (AMD EPYC), summing to 62 s.", "BoltzTraP2, band interpolation and Boltzmann transport (8 atoms, 3 bands, 658 irreducible k-points): 11 s on 4 vCPUs (AMD EPYC).", "Together these used 18 vCPU-minutes."]}}